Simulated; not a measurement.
{"formula": "LaPd2As2", "space_group": "I4/mmm", "property": "the elastic constants, and the bulk, shear and Young's moduli, in HSE06+D3", "method": {"name": "small strains in HSE06, starting from the crystal as relaxed in HSE06+D3", "program": "dft", "run_in": "HSE06+D3", "as_run": ["The DFT code strained the relaxed crystal in HSE06+D3. Its stresses are corrected for a coarse k-mesh by runs of r²SCAN+rVV10. r²SCAN+rVV10 has next to no gap there, so a second coarse mesh checks that correction."], "in_general": "The crystal is relaxed in HSE06, with D3 dispersion if its ground state is in HSE06+D3 or has layers, chains or molecules, and strained slightly along each independent direction, in its magnetic order. Each cell's atoms are relaxed on a coarse k-mesh, and r²SCAN's change of stress on a fine one corrects for that, except in magnetic, correlated or nearly gapless insulators. The moduli are Hill's means at 0 K. The DFT code relaxes the crystal and each strained cell's atoms, and gives the stresses. Our own scripts combine them and fit the constants.", "caveats": ["Those differ slightly, which adds to the error of any difference between the runs, and can by itself fail a check."]}, "notes": ["The DFT code strained the relaxed crystal in HSE06+D3. Its stresses are corrected for a coarse k-mesh by runs of r²SCAN+rVV10. r²SCAN+rVV10 has next to no gap there, so a second coarse mesh checks that correction."], "values": {"bulk_modulus_in_HSE06+D3_in_GPa": 133, "shear_modulus_in_HSE06+D3_in_GPa": 58, "Young's_modulus_in_HSE06+D3_in_GPa": 152}, "structure": {"cell": {"a": 4.24, "c": 10.207}, "sites": [["La", "2a", 0, 0, 0], ["Pd", "4d", 0, 0.5, 0.25], ["As", "4e", 0, 0, 0.381]], "relaxed_in": "HSE06+D3", "starting_structure": "a calculated one from the Materials Project"}, "notes_on_the_results": {"notes": ["Elastic constants in GPa (atoms relaxed under strains of about 2%, x along a and y in the plane of a and b): C₁₁ = 203, C₁₂ = 73.3, C₁₃ = 112, C₃₃ = 203, C₄₄ = 75.0, C₆₆ = 47.3.", "A polycrystal, by Hill's mean: bulk modulus 133 GPa, shear modulus 58.1 GPa, Young's modulus 152 GPa, Poisson's ratio 0.31.", "With 243 k-points on the coarse mesh in place of 147, the bulk and shear moduli are 134 and 58.4 GPa, and single strains' stiffnesses move by up to 4%.", "Held at HSE06+D3's lattice and not its own, and with its atoms relaxed, r²SCAN+rVV10 gives a bulk modulus of 150 GPa and a shear modulus of 53.0 GPa."], "on_the_method": {"caveats": ["With 243 k-points on the coarse mesh in place of 147, the bulk and shear moduli are 134 and 58.4 GPa, and single strains' stiffnesses move by up to 4%."]}}, "run_times": {"this_calculation": ["r²SCAN+rVV10 relaxation in a fixed cell for the elastic constants, 5 runs (5 atoms, 16×16×16 k-mesh): from 33 s (3 steps) to 2.1 min (5 steps) on 16 vCPUs, summing to 6.8 min.", "HSE06+D3 relaxation in a fixed cell for the elastic constants, 4 runs (5 atoms, 147 k-points): from 41 s (2 steps) to 69 min (3 steps) on 16 vCPUs, summing to 72 min.", "r²SCAN+rVV10 single point for the elastic constants, 8 runs (5 atoms): from 6 s (147 k-points) to 10 s (243 k-points) on 4 vCPUs (AMD EPYC), summing to 67 s.", "r²SCAN+rVV10 single point for the elastic constants, 4 runs (5 atoms, 16×16×16 k-mesh): 10 to 31 s each on 16 vCPUs, summing to 74 s.", "HSE06+D3 single point for the elastic constants, 4 runs (5 atoms, 243 k-points): 61 s to 1.8 min each on 16 vCPUs, summing to 4.8 min.", "Together these used 23 vCPU-hours."]}}